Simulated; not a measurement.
{"formula": "YScTi2Ge2", "space_group": "P4mm", "property": "magnetic ordering temperature, exchange couplings and magnons", "method": {"name": "r²SCAN linear response, with a classical Monte Carlo", "program": "The DFT code and UppASD 6.0.2"}, "notes": ["The spins are turned slightly, with all the electrons free to relax, and the energy is mapped on E = −Σ J e·e over pairs of unit vectors, so a positive J favours parallel spins.", "The Curie–Weiss temperature is much rougher than an ordering temperature, and can have the wrong sign where couplings compete.", "A coupling's neighbours are the number of such pairs that an atom of its first site has, on average.", "The remaining notes are on the crystal's structure and ground state.", "r²SCAN can give a metal moments that are too large, or that the real one lacks, and can choose the wrong order."], "caution": "Some of these results are doubtful; see the notes after them.", "structure": {"cell": {"a": 3.978, "c": 7.55}, "sites": [["Y", "1a", 0, 0, 0], ["Sc", "1b", 0.5, 0.5, 0.3071], ["Ti", "2c", 0.5, 0, 0.6427], ["Ge", "1a", 0, 0, 0.3944], ["Ge", "1b", 0.5, 0.5, 0.8931]], "relaxed_in": "r²SCAN", "starting_structure": "a calculated one from the Open Quantum Materials Database"}, "values": {"neel_temperature_K": 257, "mean_field_temperature_K": 325, "curie_weiss_temperature_K": 195, "model_keeps_the_order": true, "magnon_bandwidth_meV": 478, "fastest_magnon_speed_km_per_s": 11, "mean_spins_with_what_they_induce_μB": {"Sc": 0.75, "Ti": 0.86}, "chief_couplings": [{"pair": "Ti–Ti", "distance_Å": 2.81, "neighbours": 4, "spins": "parallel", "J_meV": 26.9}, {"pair": "Ti–Ti", "distance_Å": 3.98, "neighbours": 4, "spins": "parallel", "J_meV": -13.0}, {"pair": "Ti–Ti", "distance_Å": 5.63, "neighbours": 4, "spins": "parallel", "J_meV": 2.5}, {"pair": "Sc–Ti", "distance_Å": 3.22, "neighbours": 4, "spins": "opposed", "J_meV": -2.0}, {"pair": "Sc–Ti", "distance_Å": 5.12, "neighbours": 8, "spins": "opposed", "J_meV": 1.1}, {"pair": "Sc–Ti", "distance_Å": 5.4, "neighbours": 4, "spins": "parallel", "J_meV": 1.1}, {"pair": "Sc–Sc", "distance_Å": 3.98, "neighbours": 4, "spins": "parallel", "J_meV": 11.0}, {"pair": "Sc–Sc", "distance_Å": 5.63, "neighbours": 4, "spins": "parallel", "J_meV": 4.5}]}, "ground_state": {"method": "r²SCAN", "program": "dft", "energy_above_hull_meV_per_atom": 13, "magnetic_order": "antiferromagnetic"}, "notes_on_the_results": {"notes": ["In this calculation it is a metal. The moment on Y (0.27 μB) counts as induced, and not as a spin. Induced moments are by Hirshfeld's partitioning.", "All of one atom's couplings add up to: Sc +85.8, Ti +63.9 meV. In such a sum each counts as positive where it favours this order. The model fades them out between 12 and 24 Å, and each sum is of the faded ones, though the chief couplings are given whole. Couplings that aren't listed change these sums markedly. In the model, parallel spins lie 11 meV per spin above this order, with the structure held.", "In the model this order is stable against every small turn, so no spiral, canting or other order lies lower.", "Moments this small change their size as they turn, which the model leaves out, so the temperatures may be wrong by a factor of two or more. Couplings that oppose this order cancel 44% of those that favour it. The Monte Carlo's figure is sensitive to errors in that share.", "The magnons are from linear spin-wave theory without anisotropy. The higher magnons would be broadened by the electrons' spin flips. The model holds these small moments at a fixed size, so its magnons may be far off.", "The response is on a k-mesh of 400 points, with a smearing of 0.1 eV.", "A metal's distant couplings converge slowly. In our test on 142 metals of up to 16 atoms, by the force theorem, a k-mesh 1.5 times as fine, with the couplings faded out by 36 Å, changed the mean-field temperature by a median 1%. It changed those stiffnesses and magnon speeds that we would give as values by a median 3%, and one in ten by over 14%, and it reversed the order's stability against small turns in 9 of the metals."]}, "run_times": {"this_property": ["r²SCAN single point (12 atoms, 64 k-points, spin-polarised, light settings): 19 s on 4 vCPUs (AMD EPYC).", "r²SCAN single point with exchange couplings (12 atoms, 400 k-points, spin-polarised): 30 min on 16 vCPUs (Intel Xeon).", "UppASD, classical Heisenberg Monte Carlo temperature scan with the model's ground state and spin waves (6 spins and 4,330 couplings per cell, supercells of some thousands of spins): 7.2 min on 4 vCPUs (Intel Xeon).", "Together these used 8.4 vCPU-hours."]}}